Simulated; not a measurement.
{"formula": "BiB2O4F", "space_group": "P3_2", "property": "infrared spectrum", "method": {"name": "r²SCAN, from the harmonic vibrations at Γ and the Born charges", "program": "dft", "known_error": "In our tests of r²SCAN on 200 measured infrared and Raman lines of 41 crystals, half of the frequencies were within 1.6% and nine in ten within 7%, soft ones worst, but no intensity was compared with a measurement."}, "notes": ["By symmetry, the optical modes are 23A + 23E, seen in both Raman and infrared spectra.", "Only a few kinds of bond are examined in naming a mode's motion, so it may also stretch others.", "The lines are at their harmonic, transverse frequencies. Stability away from Γ wasn't calculated. Intensities are areas, averaged over directions and for a mole of the formula as it's written. A relative one has the largest as 100. Brackets give the direction of the field that is absorbed. Only the main shares of the kinetic energy are given.", "r²SCAN can greatly overstate the polar distortion of a salt of Pb or Bi, and the frequencies and the static permittivity may then be well off.", "The values leave out spin–orbit coupling.", "The remaining notes are on the crystal's structure and ground state.", "With spin–orbit coupling a gap in r²SCAN is usually too narrow, so it needn't be nearer the real one than the gap without."], "caution": "Some of these results are doubtful; see the notes after them.", "values": {"infrared_active_lines": 46, "strongest_line_cm-1": 927, "its_intensity_km_per_mol": 876, "total_intensity_km_per_mol": 7785, "highest_polar_longitudinal_frequency_cm-1": 1164, "lines": [{"frequency_cm-1": 81, "symmetry": "A (∥ c)", "relative_intensity": 0, "raman_active": true, "kinetic_energy": "Bi 95%"}, {"frequency_cm-1": 86, "symmetry": "E (⊥ c)", "relative_intensity": 4, "raman_active": true, "kinetic_energy": "Bi 91%"}, {"frequency_cm-1": 101, "symmetry": "E (⊥ c)", "relative_intensity": 4, "raman_active": true, "kinetic_energy": "Bi 59%, F 22%, O 16%"}, {"frequency_cm-1": 104, "symmetry": "A (∥ c)", "relative_intensity": 3, "raman_active": true, "kinetic_energy": "Bi 58%, O 28%"}, {"frequency_cm-1": 123, "symmetry": "A (∥ c)", "relative_intensity": 2, "raman_active": true, "kinetic_energy": "F 57%, O 22%, Bi 16%"}, {"frequency_cm-1": 127, "symmetry": "E (⊥ c)", "relative_intensity": 9, "raman_active": true, "kinetic_energy": "Bi 40%, F 33%, O 23%"}, {"frequency_cm-1": 142, "symmetry": "A (∥ c)", "relative_intensity": 3, "raman_active": true, "kinetic_energy": "F 43%, O 30%, Bi 25%"}, {"frequency_cm-1": 159, "symmetry": "E (⊥ c)", "relative_intensity": 46, "raman_active": true, "kinetic_energy": "O 48%, Bi 30%"}, {"frequency_cm-1": 169, "symmetry": "E (⊥ c)", "relative_intensity": 8, "raman_active": true, "kinetic_energy": "F 48%, O 43%"}, {"frequency_cm-1": 170, "symmetry": "A (∥ c)", "relative_intensity": 4, "raman_active": true, "kinetic_energy": "O 63%, F 18%"}, {"frequency_cm-1": 177, "symmetry": "A (∥ c)", "relative_intensity": 17, "raman_active": true, "kinetic_energy": "O 44%, Bi 26%, F 21%"}, {"frequency_cm-1": 243, "symmetry": "E (⊥ c)", "relative_intensity": 2, "raman_active": true, "kinetic_energy": "O 61%, F 26%"}, {"frequency_cm-1": 265, "symmetry": "E (⊥ c)", "relative_intensity": 6, "raman_active": true, "kinetic_energy": "O 57%, F 33%"}, {"frequency_cm-1": 291, "symmetry": "A (∥ c)", "relative_intensity": 0, "raman_active": true, "kinetic_energy": "O 73%, F 20%"}, {"frequency_cm-1": 316, "symmetry": "A (∥ c)", "relative_intensity": 4, "raman_active": true, "kinetic_energy": "O 83%"}, {"frequency_cm-1": 323, "symmetry": "E (⊥ c)", "relative_intensity": 1, "raman_active": true, "kinetic_energy": "O 77%, F 18%"}, {"frequency_cm-1": 377, "symmetry": "A (∥ c)", "relative_intensity": 1, "raman_active": true, "kinetic_energy": "O 83%"}, {"frequency_cm-1": 412, "symmetry": "A (∥ c)", "relative_intensity": 1, "raman_active": true, "kinetic_energy": "O 69%, F 22%"}, {"frequency_cm-1": 440, "symmetry": "E (⊥ c)", "relative_intensity": 2, "raman_active": true, "kinetic_energy": "O 86%"}, {"frequency_cm-1": 448, "symmetry": "A (∥ c)", "relative_intensity": 2, "raman_active": true, "kinetic_energy": "O 82%"}, {"frequency_cm-1": 477, "symmetry": "E (⊥ c)", "relative_intensity": 6, "raman_active": true, "kinetic_energy": "O 77%, F 16%"}, {"frequency_cm-1": 507, "symmetry": "E (⊥ c)", "relative_intensity": 3, "raman_active": true, "kinetic_energy": "O 76%, F 16%"}, {"frequency_cm-1": 538, "symmetry": "A (∥ c)", "relative_intensity": 0, "raman_active": true, "kinetic_energy": "O 60%, F 35%"}, {"frequency_cm-1": 548, "symmetry": "E (⊥ c)", "relative_intensity": 0, "raman_active": true, "kinetic_energy": "O 67%, F 20%"}, {"frequency_cm-1": 577, "symmetry": "E (⊥ c)", "relative_intensity": 3, "raman_active": true, "kinetic_energy": "O 78%"}, {"frequency_cm-1": 589, "symmetry": "A (∥ c)", "relative_intensity": 12, "raman_active": true, "kinetic_energy": "O 70%, B 17%"}, {"frequency_cm-1": 607, "symmetry": "A (∥ c)", "relative_intensity": 6, "raman_active": true, "kinetic_energy": "O 66%, B 31%"}, {"frequency_cm-1": 650, "symmetry": "E (⊥ c)", "relative_intensity": 2, "raman_active": true, "kinetic_energy": "O 58%, B 32%"}, {"frequency_cm-1": 666, "symmetry": "A (∥ c)", "relative_intensity": 0, "raman_active": true, "kinetic_energy": "O 81%, B 15%"}, {"frequency_cm-1": 714, "symmetry": "E (⊥ c)", "relative_intensity": 23, "raman_active": true, "kinetic_energy": "O 71%, B 24%"}, {"frequency_cm-1": 753, "symmetry": "A (∥ c)", "relative_intensity": 0, "raman_active": true, "kinetic_energy": "O 80%, B 19%"}, {"frequency_cm-1": 763, "symmetry": "E (⊥ c)", "relative_intensity": 48, "raman_active": true, "kinetic_energy": "O 74%, B 21%"}, {"frequency_cm-1": 851, "symmetry": "E (⊥ c)", "relative_intensity": 40, "raman_active": true, "kinetic_energy": "O 53%, B 41%"}, {"frequency_cm-1": 853, "symmetry": "A (∥ c)", "relative_intensity": 5, "raman_active": true, "kinetic_energy": "O 45%, B 39%, F 16%"}, {"frequency_cm-1": 876, "symmetry": "A (∥ c)", "relative_intensity": 13, "raman_active": true, "kinetic_energy": "B 50%, O 49%", "motion": "stretches B–O"}, {"frequency_cm-1": 891, "symmetry": "E (⊥ c)", "relative_intensity": 66, "raman_active": true, "kinetic_energy": "B 58%, O 38%", "motion": "stretches B–O"}, {"frequency_cm-1": 927, "symmetry": "E (⊥ c)", "relative_intensity": 100, "raman_active": true, "kinetic_energy": "B 55%, O 44%", "motion": "stretches B–O"}, {"frequency_cm-1": 940, "symmetry": "A (∥ c)", "relative_intensity": 20, "raman_active": true, "kinetic_energy": "B 73%, O 23%", "motion": "stretches B–O and B–F"}, {"frequency_cm-1": 968, "symmetry": "E (⊥ c)", "relative_intensity": 82, "raman_active": true, "kinetic_energy": "B 58%, O 41%", "motion": "stretches B–O"}, {"frequency_cm-1": 974, "symmetry": "A (∥ c)", "relative_intensity": 78, "raman_active": true, "kinetic_energy": "B 65%, O 34%", "motion": "stretches B–O"}, {"frequency_cm-1": 979, "symmetry": "A (∥ c)", "relative_intensity": 91, "raman_active": true, "kinetic_energy": "B 87%", "motion": "stretches B–O"}, {"frequency_cm-1": 1003, "symmetry": "A (∥ c)", "relative_intensity": 7, "raman_active": true, "kinetic_energy": "B 67%, O 33%", "motion": "stretches B–O"}, {"frequency_cm-1": 1025, "symmetry": "E (⊥ c)", "relative_intensity": 61, "raman_active": true, "kinetic_energy": "B 69%, O 30%", "motion": "stretches B–O"}, {"frequency_cm-1": 1050, "symmetry": "A (∥ c)", "relative_intensity": 38, "raman_active": true, "kinetic_energy": "B 53%, O 47%", "motion": "stretches B–O"}, {"frequency_cm-1": 1063, "symmetry": "E (⊥ c)", "relative_intensity": 62, "raman_active": true, "kinetic_energy": "B 79%, O 21%", "motion": "stretches B–O"}, {"frequency_cm-1": 1144, "symmetry": "E (⊥ c)", "relative_intensity": 3, "raman_active": true, "kinetic_energy": "B 65%, O 35%", "motion": "stretches B–O"}]}, "structure": {"cell": {"a": 6.722, "c": 6.47}, "sites": [["Bi", "3a", 0.0393, 0.4331, 0], ["B", "3a", 0.017, 0.3965, 0.4506], ["B", "3a", 0.0237, 0.9035, 0.0018], ["O", "3a", 0.0375, 0.0946, 0.886], ["O", "3a", 0.149, 0.5914, 0.3149], ["O", "3a", 0.1529, 0.3528, 0.6007], ["O", "3a", 0.3108, 0.1089, 0.6404], ["F", "3a", 0.5763, 0.1445, 0.9025]], "relaxed_in": "r²SCAN", "starting_structure": "a measured one from the Crystallography Open Database"}, "ground_state": {"method": "r²SCAN", "program": "dft", "energy_above_hull_meV_per_atom": 0, "magnetic_order": "none"}, "notes_on_the_results": {"notes": ["The second strongest line, at 979 cm⁻¹, is 91% as strong as the strongest, so a small error could make them change places.", "The Born charges, as means over directions and each element's atoms, are 4.36 for Bi, 2.58 for B, −2.06 for O and −1.27 for F. A line's dipole needn't follow from the mean Born charges, since their principal values run from 2.20 to 3.25 for B, from −3.03 to −0.90 for O and from −2.12 to −0.68 for F.", "The remaining notes are on the crystal's structure and ground state.", "Without spin–orbit coupling, a wide gap in r²SCAN of an oxide of Bi is typically within about 10% of the measured edge of absorption."]}, "run_times": {"this_property": ["r²SCAN DFPT Γ-point phonons, permittivity and Born charges with their ground state (24 atoms, 4×4×4 k-mesh, further k-points of its own for the field's response): 48 s on 16 vCPUs (AMD EPYC)."]}}